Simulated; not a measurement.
{"formula": "RbLi2TeI", "space_group": "I4mm", "property": "effective masses", "method": {"name": "r²SCAN+rVV10 without spin–orbit coupling or phonons, as the bare bands' conductivity masses, averaged over each edge's carriers at 300 K", "program": "The DFT code and BoltzTraP2 26.3.1", "known_error": "In our tests against HSE06 with spin–orbit coupling, r²SCAN's mean masses were 8% off for the electrons of 12 semiconductors and 13% off for the holes of nine, which were mostly too light."}, "notes": ["A carrier's mass is the harmonic mean over directions.", "The distance to the next band is the least at one k-point, among the states within 0.1 eV of the edge.", "Spin–orbit coupling on its heavy atoms can change the masses markedly.", "Coordinates of k are in the reciprocal axes of the conventional cell.", "The remaining notes are on the crystal's structure and ground state.", "The gap in r²SCAN+rVV10 is typically 20 to 30% too narrow, by our tests.", "With spin–orbit coupling a gap in r²SCAN+rVV10 is usually too narrow, so it needn't be nearer the real one than the gap without."], "values": {"electron_mass_mₑ": 0.36, "electron_masses_by_direction_mₑ": {"in the ab plane": 0.33, "along c": 0.43}, "electron_density_of_states_mass_mₑ": 0.35, "effective_density_of_conduction_states_at_300_K_per_cm3": 5.2e+18, "conduction_bottom_at": "Γ", "distance_to_the_next_conduction_band_eV": 0.88, "hole_mass_mₑ": 1.2, "hole_masses_by_direction_mₑ": {"in the ab plane": 0.84, "along c": 32}, "hole_density_of_states_mass_mₑ": 6.5, "effective_density_of_valence_states_at_300_K_per_cm3": 4.2e+20, "valence_top_at": "near k = (0.43, 0, 0.92)", "distance_to_the_next_valence_band_eV": 0.12}, "structure": {"cell": {"a": 4.573, "c": 14.98}, "sites": [["Rb", "2a", 0, 0, 0], ["Li", "4b", 0, 0.5, 0.2248], ["Te", "2a", 0, 0, 0.6295], ["I", "2a", 0, 0, 0.3432]], "relaxed_in": "r²SCAN+rVV10", "starting_structure": "a calculated one from the Alexandria database"}, "ground_state": {"method": "r²SCAN+rVV10", "program": "dft", "energy_above_hull_meV_per_atom": 60, "magnetic_order": "none"}, "run_times": {"this_property": ["r²SCAN+rVV10 single point with band energies, 3 runs (5 atoms, 75 k-points): from 5 s (bands at 1 k-point) to 15 s (bands at 71 k-points) on 4 vCPUs (Intel Xeon), summing to 29 s.", "r²SCAN+rVV10 single point with band energies, 4 runs (5 atoms, 75 k-points): from 6 s (bands at 249 k-points) to 20 s (bands at 320 k-points) on 16 vCPUs (Intel Xeon), summing to 49 s.", "BoltzTraP2, band interpolation and Boltzmann transport (5 atoms, 4 bands, 559 irreducible k-points): 22 s on 4 vCPUs (AMD EPYC).", "Together these used 16 vCPU-minutes."]}}